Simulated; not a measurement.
{"formula": "FeNi8Si2", "space_group": "Immm", "property": "altermagnetism and spin splitting", "method": {"name": "r²SCAN", "program": "dft", "known_error": "Its classing of a given order agreed with a second analysis for all 137 antiferromagnets in our tests, so it is as sure as the calculated order and structure."}, "notes": ["The remaining notes are on the crystal's structure and ground state.", "r²SCAN puts the magnetic metals Cr, Fe and Co too low in energy beside many of their compounds, so one that has been made can seem unstable, most of all where that element is among its competing phases.", "r²SCAN can give a metal moments that are too large, or that the real one lacks, and can choose the wrong order."], "values": {"is_altermagnet": false, "largest_spin_moment_within_a_sphere_μB": 3.15}, "structure": {"cell": {"a": 3.639, "b": 6.256, "c": 10.575}, "sites": [["Fe", "2a", 0, 0, 0], ["Ni", "4h", 0, 0.1995, 0.5], ["Ni", "4j", 0.5, 0, 0.1481], ["Ni", "8l", 0, 0.2796, 0.1615], ["Si", "4i", 0, 0, 0.3094]], "relaxed_in": "r²SCAN", "starting_structure": "a calculated one from the Alexandria database"}, "ground_state": {"method": "r²SCAN", "program": "dft", "energy_above_hull_meV_per_atom": 56, "magnetic_order": "antiferromagnetic"}, "notes_on_the_results": {"notes": ["In the calculated order, spins are parallel out to 6.26 Å, and opposed in all of the Fe–Fe pairs at 6.41 Å and in none at 7.24 Å. The real crystal's pattern can be another.", "It isn't an altermagnet, since a translation takes one spin's atoms to the other's, which makes the two spins' bands the same at every k-point. None of the orders that were searched is one."]}}